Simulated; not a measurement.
{"formula": "CuMnSb2Se5", "space_group": "Cmc2_1", "property": "Mössbauer parameters", "of": {"nucleus": "121Sb"}, "method": {"name": "r²SCAN+rVV10", "program": "dft", "known_error": "In our tests its isomer shifts missed 16 measured ones by 0.5 mm/s on average, and its quadrupole couplings missed 83 measured ones of various elements, three of them Sb's, by 10% in the median."}, "notes": ["The parameters are for atoms at rest. Velocities are for the γ ray of 37.13 keV. The coupling is eQVzz, for the ground level's tabulated quadrupole moment Q of −543 mb (Stone, IAEA, INDC(NDS)-0833, 2021). A site's number counts its element's sites in the structure's order.", "The hyperfine field rests on the calculated magnetic order, leaves out its orbital and dipolar parts, and isn't given as a value. At Sb in Pd₂MnSb it was 15% too large (Phys. Rev. C 13, OSTI 7362589).", "The isomer shift is against InSb, from the density at the nucleus by a straight line that is fitted to the measured shifts of 16 sites. In our tests that line put InSb itself at +0.47 mm/s, and not at zero. How well it ranks similar crystals hasn't been tested.", "Spin–orbit coupling is left out, which can move the gradients at and beside Sb. In our tests it moved some heavy elements' by next to nothing, and Bi's in Bi₂Se₃ by over half.", "The gradients are those of the magnetic state, whose order, uneven filling of the orbitals or slight distortion can give a site a gradient or an asymmetry that the structure's symmetry forbids.", "The remaining notes are on the crystal's structure and ground state.", "A non-collinear magnetic order, of which none was calculated, may be lower.", "Without a U, r²SCAN+rVV10 can turn an insulating sulfide or selenide with moments into a metal, as r²SCAN did GaV₄S₈ in our tests, though most such metals had no gap in HSE06 either.", "r²SCAN+rVV10 can give a metal moments that are too large, or that the real one lacks, and can choose the wrong order."], "caution": "The crystal's structure or ground state is in some doubt; see the notes after the results.", "values": {"sites": {"Sb1": {"isomer_shift_mm_per_s": -5.35, "quadrupole_coupling_mm_per_s": 6.8, "Vzz_1e21_V_per_m2": -15.5, "asymmetry": 0.21, "Vzz_axis": "at 45° to its shortest bond (to Se)", "contact_hyperfine_field_T": null}, "Sb2": {"isomer_shift_mm_per_s": -4.94, "quadrupole_coupling_mm_per_s": 8.17, "Vzz_1e21_V_per_m2": -18.6, "asymmetry": 0.12, "Vzz_axis": "at 34° to its shortest bond (to Se)", "contact_hyperfine_field_T": null}}, "mean_isomer_shift_mm_per_s": -5.15}, "structure": {"cell": {"a": 3.833, "b": 18.411, "c": 12.168}, "sites": [["Cu", "4a", 0, 0.0863, 0], ["Mn", "4a", 0, 0.2972, 0.4602], ["Sb", "4a", 0, 0.3539, 0.801], ["Sb", "4a", 0, 0.4145, 0.1974], ["Se", "4a", 0, 0.0127, 0.1674], ["Se", "4a", 0, 0.1485, 0.453], ["Se", "4a", 0, 0.2098, 0.8141], ["Se", "4a", 0, 0.1995, 0.0986], ["Se", "4a", 0, 0.4546, 0.4038]], "relaxed_in": "r²SCAN+rVV10", "starting_structure": "a calculated one from the Alexandria database"}, "ground_state": {"method": "r²SCAN+rVV10", "program": "dft", "energy_above_hull_meV_per_atom": 49, "magnetic_order": "ferromagnetic"}, "notes_on_the_results": {"notes": ["At Sb1 the calculation gives a contact hyperfine field of −12.5 T, counted as positive along the crystal's net spin moment.", "At Sb2 the calculation gives a contact hyperfine field of −2.3 T, counted as positive along the crystal's net spin moment.", "By Löwdin's projections, Sb1's valence shell holds 1.87 s and 2.52 p electrons, of which the p orbital along the axis of Vzz holds 0.94 electrons, and the two across it 0.79 each on average; Sb2's valence shell holds 1.86 s and 2.56 p electrons, of which the p orbital along the axis of Vzz holds 0.97 electrons, and the two across it 0.80 each on average. These counts move charge from anions to cations, so they compare only between sites with like neighbours, and to about 0.03 electron. In our tests an imbalance of under 0.2 electron followed the gradient poorly. In a few test crystals an s electron was worth about −19 mm/s of shift, and a p electron +1.", "The remaining notes are on the crystal's structure and ground state.", "The crystal's relaxation moved far from the starting structure."]}, "run_times": {"this_property": ["r²SCAN+rVV10 single point with electric field gradients, 2 runs (18 atoms, spin-polarised): 3.5 min (240 k-points) and 4.7 min (540 k-points) on 16 vCPUs (AMD EPYC).", "r²SCAN+rVV10 single point (18 atoms, 320 k-points, spin-polarised): 4.5 min on 16 vCPUs (AMD EPYC).", "Together these used 3.4 vCPU-hours."]}}